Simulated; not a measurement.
{"formula": "AgScSe2", "space_group": "P-3m1", "property": "point defect", "of": {"defect": "Ag on Sc's site"}, "method": {"name": "DD-RSH-CAM supercell at one k-point, with the atoms held where r²SCAN left them after a search in PBEsol, and corrected for its size", "program": "VASP 6.6.1, with our DFT code for the band gap and the permittivities, our DFT code for the step to the valence-band top, and pydefect 0.10.1 for the correction", "known_error": "This sort of defect wasn't checked systematically, but donors' levels deeper than 0.1 eV were 0.4 eV from measured ones on average, and anion vacancies' 0.2 eV. Any check of this hybrid's levels against measurement, here or in the notes, used r²SCAN's step from the supercell's highest filled level to the valence-band top. None was repeated with the hybrid's own step, which is used here. That step is calculated in our DFT code, and is taken to be the same in VASP."}, "notes": ["Charges from 0 to −4 were calculated, in a supercell of 48 atoms whose images lie 10.2 Å apart. There, at one mean-value k-point, away from Γ, VASP relaxed 19 defect structures with PBEsol, and then, with r²SCAN, the best at each charge that the defect held. A relaxation stops, often at its first step in the second functional, once it is predicted to gain under 4 meV more in the first or 8 meV in the second, and that gain is counted. One that runs out of steps may have up to 50 meV left. The size correction (after Kumagai and Oba) uses a static permittivity of 16 to 27 by axis.", "Each charge's spin was chosen at a k-point that splits degenerate levels, and in PBEsol unless another came close there, so a higher one may be the true one. Only the nearest neighbours are listed, so longer bonds may be left out.", "The remaining notes are on the crystal's structure and ground state.", "r²SCAN puts Cu's and Ag's filled d levels too high, so such a compound's gap is typically 0.6 to 1.1 eV too narrow, and can close."], "caution": "Some of these results are doubtful; see the notes after them.", "structure": {"cell": {"a": 3.896, "c": 6.627}, "sites": [["Ag", "1a", 0, 0, 0], ["Sc", "1b", 0, 0, 0.5], ["Se", "2d", "1/3", "2/3", 0.2683]], "relaxed_in": "r²SCAN", "starting_structure": "a calculated one from the Materials Project"}, "values": {"host_band_gap_eV": 1.71, "stable_charges": [0, -1, -2], "further_charges_may_be_stable": true, "transition_levels": [{"charges": "0/-1", "above_valence_band_eV": null, "below_conduction_band_eV": null}, {"charges": "-1/-2", "above_valence_band_eV": null, "below_conduction_band_eV": null}]}, "ground_state": {"method": "r²SCAN", "program": "our DFT code", "energy_above_hull_meV_per_atom": 0, "magnetic_order": "none"}, "notes_on_the_results": {"notes": ["VASP then ran DD-RSH-CAM on three of the defect's structures and on the perfect cell, with the atoms held. Those are the states that were stable in r²SCAN or might become so, with any other spin that lay lowest in PBEsol but that neither of the two could hold, and the hybrid hasn't tested any other charge. The valence-band top is the perfect cell's highest level, moved by DD-RSH-CAM's own step from its k-point to the true top, and the gap of 1.7 eV is DD-RSH-CAM's by our DFT code. The step from the perfect cell's highest filled level to the valence-band top is 0.48 eV, by two DD-RSH-CAM runs in our DFT code on r²SCAN's structures: the perfect supercell at its one k-point, and the crystal's own cell on a k-mesh. Having only one k-point shifts that level, usually downwards through the exact exchange, and counting the step from it cancels that error. DD-RSH-CAM's share of exact exchange falls from 100% at short range to 10% at long range, which is the inverse of the crystal's electronic permittivity, and is half way between at 0.4 Å.", "A carrier is widely spread in the hybrid. In so small a cell its exchange with itself and the size correction then make its level too deep, so that isn't settled. In our tests such acceptors came out 0.15 to 0.35 eV deeper than measured.", "As the Fermi level rises through the gap, the defect's charge goes from 0 to −1, then −2. (0/−1) isn't settled, and came out 0.11 eV above the valence-band top and 1.61 eV below the conduction-band bottom. (−1/−2) isn't settled, and came out 0.41 eV above the valence-band top and 1.31 eV below the conduction-band bottom. No positive state was found to be stable in the gap.", "Counting from the valence-band top, the study from r²SCAN's energies, in HSE06's gap of 1.5 eV, has (0/−2) at 0.19 eV. That puts (0/−2) 1.33 eV below HSE06's conduction-band bottom.", "At a charge of −2, it has 6 Se at 2.68 to 3.12 Å and 2 Ag at 3.02 to 3.32 Å, where Sc had 6 Se at 2.72 Å and 2 Ag at 3.31 Å, and lies 0.5 Å off the site. At a charge of −1, with one unpaired electron and 66% of the atoms' spin on four Se and one Ag, it has 6 Se at 2.76 to 2.99 Å and 2 Ag at 3.15 to 3.20 Å, where Sc had 6 Se at 2.72 Å and 2 Ag at 3.31 Å. At a charge of 0, with two unpaired electrons and 68% of the atoms' spin on one Ag and six Se, it has 6 Se at 2.77 to 2.81 Å and 2 Ag at 3.20 Å, where Sc had 6 Se at 2.72 Å and 2 Ag at 3.31 Å.", "At a charge of 0 and −1 a carrier has a wide orbital, which in so small a cell gains up to 0.18 eV too much by exchange with itself, so it may be bound that much less.", "Where Ag has a partly filled d or f shell, its levels are less sure, since its structures and spins come from semilocal functionals, and a hybrid too can misplace such a shell. No run was made at a positive charge, since the search stops where PBEsol shows no level of the defect's own for more holes, so such a state isn't ruled out."]}, "run_times": {"this_property": ["Our DFT code, r²SCAN DFPT permittivity and Born charges with their ground state (4 atoms, 196 k-points, 726-point k-mesh for the density and further k-points of its own for the field's response): 62 s on 4 vCPUs (AMD EPYC).", "Our DFT code, RPA@r²SCAN dielectric matrix at one q-point with its ground state (4 atoms, 9 k-points, 782 empty bands, 150 eV screening cutoff): 9 s on 4 vCPUs (AMD EPYC).", "Our DFT code, DD-RSH-CAM single point (4 atoms, 196 k-points): 15 s on 16 vCPUs (AMD EPYC).", "Our DFT code, DD-RSH-CAM's screened stand-in single point with band energies (4 atoms, 196 k-points, bands at 3 k-points): 43 s on 16 vCPUs (AMD EPYC).", "Our DFT code, r²SCAN single point (4 atoms, 144 k-points): 5 s on 4 vCPUs (AMD EPYC).", "Our DFT code, HSE06 single point with band energies (4 atoms, 196 k-points, bands at 3 k-points): 34 s on 16 vCPUs (AMD EPYC).", "Our DFT code, r²SCAN single point with band energies (4 atoms, 243 k-points, bands at 4 k-points): 5 s on 4 vCPUs (AMD EPYC).", "Our DFT code, r²SCAN DFPT Γ-point phonons, permittivity and Born charges with their ground state (4 atoms, 196 k-points, 405-point k-mesh for the density and further k-points of its own for the field's response): 72 s on 4 vCPUs (AMD EPYC).", "pydefect, finite-size charge corrections, 19 runs: 2 to 4 s each on 4 vCPUs (AMD EPYC), summing to 50 s.", "Our DFT code, DD-RSH-CAM single point of the perfect supercell for the step to the valence-band top (48 atoms, 1 k-point): 29 s on 16 vCPUs (Intel Xeon).", "Our DFT code, DD-RSH-CAM single point with band edges for the step to the valence-band top (4 atoms, 256 k-points): 9 s on 16 vCPUs (Intel Xeon).", "Its runs, timed or not, include those on the perfect crystal, and the semilocal search for the defect's structures."]}}